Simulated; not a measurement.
{"formula": "La6GeBi2Te3", "space_group": "C2/m", "property": "orbital make-up of the electronic states", "method": {"name": "r²SCAN+rVV10, with Löwdin's projections of the states", "program": "our DFT code", "known_error": "In our tests on 61 crystals, our DFT code and VASP agreed within 0.05 eV on a centre and 1 point on a share nine times in ten, but another choice of orbitals often changes a share by 10 to 60% of itself, and typically moves a centre by 0.1 eV, or by 0.3 for an early metal's d and 0.7 for a metal's p."}, "notes": ["Our DFT code projects the states on free atoms' orbitals, made orthogonal by Löwdin's method, and our own script averages over energy, so counts and shares are approximate.", "A shell's centre is the mean energy of the middle 80% of its filled states, over all its element's atoms, and its marks are the means around their 10% and 90% points. Its count includes its share of the bonds, so a formally empty shell has one too.", "Energies are from the Fermi level, and states are counted down to −12 eV, or −17 for La 5d, Ge 4s, Ge 4p, Bi 6s, Bi 6p, Te 5s and Te 5p. A shell may have gaps between its marks, so its centre is a mean and needn't be a level. Weight in a distant band can pull a mark far out, and the centre too.", "Densities of states are of both spins, and are converged to about 5%, except beside narrow peaks and in dips. Those at the Fermi level are averaged over about 0.1 eV, so beside a steep edge they take in its tail.", "The rest of the states lies in shells that aren't named, such as most elements' outer s, or in no orbital, as between the atoms. Most metals' empty p shells aren't projected on, so their neighbours' counts and shares take in part of that weight.", "The d shell of La is wide enough to take in part of the neighbours' states, so its weight in the filled states and at the Fermi level can be too high.", "The f shell of La is empty in the free atom, so its count is mixed in from other states, and its weight in the filled states and at the Fermi level depends much on the projection.", "These states are calculated without spin–orbit coupling, which would split Bi 6p and Te 5p."], "values": {"filled_shells": {"La 5d": {"electrons_per_atom": 2.0, "centre_eV": null, "lower_mark_eV": null, "upper_mark_eV": -0.6}, "La 4f": {"electrons_per_atom": 0.2, "centre_eV": -1.93, "lower_mark_eV": -4.4, "upper_mark_eV": -0.3}, "Ge 4s": {"electrons_per_atom": 1.4, "centre_eV": -7.69, "lower_mark_eV": -7.8, "upper_mark_eV": -7.3}, "Ge 4p": {"electrons_per_atom": 3.1, "centre_eV": -1.41, "lower_mark_eV": -2.2, "upper_mark_eV": -1.2}, "Bi 6s": {"electrons_per_atom": 1.5, "centre_eV": -10.8, "lower_mark_eV": -10.9, "upper_mark_eV": -10.7}, "Bi 6p": {"electrons_per_atom": 3.7, "centre_eV": -2.24, "lower_mark_eV": -3.3, "upper_mark_eV": -1.7}, "Te 5s": {"electrons_per_atom": 1.6, "centre_eV": -11.97, "lower_mark_eV": -12.1, "upper_mark_eV": -11.7}, "Te 5p": {"electrons_per_atom": 4.4, "centre_eV": -3.73, "lower_mark_eV": -4.4, "upper_mark_eV": -2.7}}, "states_at_the_fermi_level_per_eV_per_atom": 0.38, "mean_states_per_eV_per_atom_in_ranges_from_the_fermi_level": {"−1.5 to 0 eV": 0.38, "−0.3 to 0 eV": 0.31, "0 to 0.3 eV": 0.42, "0 to 1.5 eV": 1.19}, "shares_at_the_fermi_level_percent": {"La 5d": 75, "La 4f": 11, "Bi 6p": 4, "Te 5p": 4, "Ge 4p": 2, "the rest": 4}, "states_at_the_fermi_level_per_eV_per_atom_of_its_element": {"La 5d": 0.57, "La 4f": 0.086, "Ge 4s": 0.001, "Ge 4p": 0.089, "Bi 6s": 0.002, "Bi 6p": 0.086, "Te 5s": 0.003, "Te 5p": 0.056}}, "structure": {"cell": {"a": 20, "b": 4.583, "c": 9.207, "beta": 103.08}, "sites": [["La", "4i", 0.1572, 0, 0.0797], ["La", "4i", 0.1663, 0, 0.5824], ["La", "4i", 0.4993, 0, 0.2281], ["Ge", "2a", 0, 0, 0], ["Bi", "4i", 0.3335, 0, 0.6658], ["Te", "2c", 0, 0, 0.5], ["Te", "4i", 0.3302, 0, 0.165]], "relaxed_in": "r²SCAN+rVV10", "starting_structure": "a calculated one from the Alexandria database"}, "ground_state": {"method": "r²SCAN+rVV10", "program": "our DFT code", "energy_above_hull_meV_per_atom": 13, "magnetic_order": "none"}, "notes_on_the_results": {"notes": ["Part of La 5d lies far down, among the s bands, which pull its lower mark down to −7.7 eV, and can pull its centre too, which comes out at −2.63 eV, so neither is given as a value.", "Within 1.5 eV of the Fermi level the density of states, per eV and atom and averaged over about 0.1 eV, is highest (6.61) at the upper end of that range. Within 1.5 eV of the Fermi level it is lowest (0.042) at −0.85 eV."]}, "run_times": {"this_property": ["Our DFT code, r²SCAN+rVV10 single point with density of states (12 atoms, 256 k-points, 1,800-point k-mesh for the density of states): 2.5 min on 16 vCPUs (AMD EPYC)."]}}